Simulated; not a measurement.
{"formula": "Zr3TiZn2", "space_group": "P4/mmm", "property": "orbital make-up of the electronic states", "method": {"name": "r²SCAN, with Löwdin's projections of the states", "program": "our DFT code", "known_error": "In our tests on 61 crystals, our DFT code and VASP agreed within 0.05 eV on a centre and 1 point on a share nine times in ten, but another choice of orbitals often changes a share by 10 to 60% of itself, and typically moves a centre by 0.1 eV, or by 0.3 for an early metal's d and 0.7 for a metal's p."}, "notes": ["Our DFT code projects the states on free atoms' orbitals, made orthogonal by Löwdin's method, and our own script averages over energy, so counts and shares are approximate.", "A shell's centre is the mean energy of the middle 80% of its filled states, over all its element's atoms, and its marks are the means around their 10% and 90% points. Its count includes its share of the bonds, so a formally empty shell has one too.", "In our tests against measurement (in arXiv:1505.05245 and arXiv:2007.11150), r²SCAN put the d states of Zn and Cd 1.6 to 3.2 eV too high.", "Energies are from the Fermi level, and states are counted down to −17 eV. A shell may have gaps between its marks, so its centre is a mean and needn't be a level. Weight in a distant band can pull a mark far out, and the centre too.", "Densities of states are of both spins, and are converged to about 5%, except beside narrow peaks and in dips. Those at the Fermi level are averaged over about 0.1 eV, so beside a steep edge they take in its tail.", "The rest of the states lies in shells that aren't named, such as most elements' outer s, or in no orbital, as between the atoms. Most metals' empty p shells aren't projected on, so their neighbours' counts and shares take in part of that weight.", "The remaining notes are on the crystal's structure and ground state.", "r²SCAN can give a metal moments that are too large, or that the real one lacks, and can choose the wrong order."], "structure": {"cell": {"a": 3.352, "c": 10.267}, "sites": [["Zr", "1a", 0, 0, 0], ["Zr", "2g", 0, 0, 0.3256], ["Ti", "1d", 0.5, 0.5, 0.5], ["Zn", "2h", 0.5, 0.5, 0.1639]], "relaxed_in": "r²SCAN", "starting_structure": "a calculated one from the Alexandria database"}, "values": {"filled_shells": {"Zr 4d": {"electrons_per_atom": 3.4, "centre_eV": -1.43, "lower_mark_eV": -4.0, "upper_mark_eV": -0.3}, "Ti 3d": {"electrons_per_atom": 2.9, "centre_eV": -0.96, "lower_mark_eV": -2.1, "upper_mark_eV": -0.3}, "Zn 3d": {"electrons_per_atom": 9.9, "centre_eV": -7.16, "lower_mark_eV": -7.3, "upper_mark_eV": -7.0}}, "states_at_the_fermi_level_per_eV_per_atom": 0.71, "mean_states_per_eV_per_atom_in_ranges_from_the_fermi_level": {"−1.5 to 0 eV": 1.07, "−0.3 to 0 eV": 0.95, "0 to 0.3 eV": 0.52, "0 to 1.5 eV": 0.73}, "shares_at_the_fermi_level_percent": {"Zr 4d": 56, "Ti 3d": 18, "Zn 3d": 1, "the rest": 26}, "states_at_the_fermi_level_per_eV_per_atom_of_its_element": {"Zr 4d": 0.8, "Ti 3d": 0.76, "Zn 3d": 0.012}}, "ground_state": {"method": "r²SCAN", "program": "our DFT code", "energy_above_hull_meV_per_atom": 18, "magnetic_order": "antiferromagnetic"}, "notes_on_the_results": {"notes": ["Within 1.5 eV of the Fermi level the density of states, per eV and atom and averaged over about 0.1 eV, is highest (1.57) at −0.55 eV. It stays above half of that from −0.97 to −0.08 eV. Within 1.5 eV of the Fermi level it is lowest (0.37) at +0.30 eV."]}, "run_times": {"this_property": ["Our DFT code, r²SCAN single point with density of states (12 atoms, 256 k-points, 1,372-point k-mesh for the density of states, spin-polarised): 32 s on 16 vCPUs (AMD EPYC)."]}}